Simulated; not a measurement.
{"series": "Co–C pairs in conductors", "what_changes": "the host", "about": "These values are gathered from the members' own records, and the series may have further members that aren't given here. A pair of members is compared in the methods that have both. The methods disagree on it if two put it in opposite orders, each by more than any stated margin, and it's otherwise too close to tell if one is within that margin. Signs are counted likewise. A percentage is null where the mean size is within the margin. Agreement between methods doesn't show that they're right.", "quantities": [{"quantity": "the greatest binding energy among the forms calculated, positive where the two attract, in eV", "methods_and_checks": ["Plane-wave PAW DFT in VASP 6.6.1, at 0 K and with no zero-point energy, in one periodic supercell of the ideal crystal. The learned potential PET-MAD proposed starts, and r²SCAN relaxed them. PBEsol and RPBE are single points on those structures, scaled to each one's own volume, and might themselves prefer others. All three share r²SCAN's corrections for a denser k-mesh and for elastic images. Against five measured pairs of substitutional metals in Cu and Ag, r²SCAN's mean error is 0.03 eV (29%), and it missed our mark on their differences, so close members may be out of order. It binds six measured pairs with interstitial guests in Nb and Ta 8 to 80% too weakly, which met our mark for two interstitials, and missed it for an interstitial with a substitutional guest. Compounds haven't been checked. In three tests in Al and Cu, a larger cell moved r²SCAN's values by 0.001 to 0.08 eV (2 to 60%)."], "members": [{"member": "Cu, with Co (in place of Cu) and C (between the sites)", "note": "r²SCAN's are 1.77 Å apart. Its own record lists doubts.", "r²SCAN": 0.554, "PBEsol": 1.001, "RPBE": 0.882}, {"member": "CuAl₂, with Co (in place of Cu) and C (between the sites)", "note": "r²SCAN's are 3.87 Å apart. Its own record lists doubts.", "r²SCAN": 0.055, "PBEsol": 0.067, "RPBE": 0.058}], "agreement": {"margin": 0.02, "all methods": {"on_each_member's_sign": {"agree": 2, "disagree": 0}, "on_each_pair's_order": {"agree": 1, "disagree": 0}}, "PBEsol against r²SCAN": {"on_each_member's_sign": {"agree": 2, "disagree": 0}, "on_each_pair's_order": {"agree": 1, "disagree": 0}, "mean_difference": 0.229, "mean_absolute_difference_as_percent_of_the_mean_size": 75.4, "mean_absolute_difference_in_changes_between_members_as_percent_of_their_mean_size": 87.2}, "RPBE against r²SCAN": {"on_each_member's_sign": {"agree": 2, "disagree": 0}, "on_each_pair's_order": {"agree": 1, "disagree": 0}, "mean_difference": 0.165, "mean_absolute_difference_as_percent_of_the_mean_size": 54.4, "mean_absolute_difference_in_changes_between_members_as_percent_of_their_mean_size": 65.1}}}, {"quantity": "the binding energy of the closest form calculated (r²SCAN's lowest of any within 0.15 Å of the least distance), positive where the two attract, in eV", "methods_and_checks": ["Plane-wave PAW DFT in VASP 6.6.1, at 0 K and with no zero-point energy, in one periodic supercell of the ideal crystal. The learned potential PET-MAD proposed starts, and r²SCAN relaxed them. PBEsol and RPBE are single points on those structures, scaled to each one's own volume, and might themselves prefer others. All three share r²SCAN's corrections for a denser k-mesh and for elastic images. Against five measured pairs of substitutional metals in Cu and Ag, r²SCAN's mean error is 0.03 eV (29%), and it missed our mark on their differences, so close members may be out of order. It binds six measured pairs with interstitial guests in Nb and Ta 8 to 80% too weakly, which met our mark for two interstitials, and missed it for an interstitial with a substitutional guest. Compounds haven't been checked. In three tests in Al and Cu, a larger cell moved r²SCAN's values by 0.001 to 0.08 eV (2 to 60%)."], "members": [{"member": "Cu, with Co (in place of Cu) and C (between the sites)", "note": "r²SCAN's are 1.77 Å apart. Its own record lists doubts.", "r²SCAN": 0.554, "PBEsol": 1.001, "RPBE": 0.882}, {"member": "CuAl₂, with Co (in place of Cu) and C (between the sites)", "note": "r²SCAN's are 2.28 Å apart. Its own record lists doubts.", "r²SCAN": 0.044, "PBEsol": 0.067, "RPBE": -0.027}], "agreement": {"margin": 0.02, "all methods": {"on_each_member's_sign": {"agree": 1, "disagree": 1}, "on_each_pair's_order": {"agree": 1, "disagree": 0}}, "PBEsol against r²SCAN": {"on_each_member's_sign": {"agree": 2, "disagree": 0}, "on_each_pair's_order": {"agree": 1, "disagree": 0}, "mean_difference": 0.235, "mean_absolute_difference_as_percent_of_the_mean_size": 78.6, "mean_absolute_difference_in_changes_between_members_as_percent_of_their_mean_size": 83.1}, "RPBE against r²SCAN": {"on_each_member's_sign": {"agree": 1, "disagree": 1}, "on_each_pair's_order": {"agree": 1, "disagree": 0}, "mean_difference": 0.128, "mean_absolute_difference_as_percent_of_the_mean_size": 66.7, "mean_absolute_difference_in_changes_between_members_as_percent_of_their_mean_size": 78.2}}}]}